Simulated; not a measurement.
{"formula": "TiMoSi4", "space_group": "C2/m", "property": "Bader charges", "method": {"name": "r²SCAN, with Bader's analysis of the density", "program": "our DFT code", "known_error": "In our tests on over 100 crystals, our DFT code's and VASP's mean charges of an element differed by 0.01 e in the median, and by about 0.3 e at most, in perchlorates, where our DFT code's match a calculation with all the electrons."}, "notes": ["Sites are numbered by element in the order of the structure's list, and are given only where an element's atoms differ by 0.05 e or more.", "A Bader charge is not an oxidation state: in a salt it's usually smaller, and in an alloy it also counts how the atoms share the space.", "Our own script averages the atoms' charges, and gives any maximum of the density on a bond between two like atoms of a non-metal or metalloid to those atoms.", "Electrons between the atoms, as in an electride, count as an atom's unless the density has a maximum there."], "structure": {"cell": {"a": 8.608, "b": 3.167, "c": 6.506, "beta": 112.1}, "sites": [["Ti", "2a", 0, 0, 0], ["Mo", "2c", 0, 0, 0.5], ["Si", "4i", 0.3335, 0, 0.1726], ["Si", "4i", 0.3341, 0, 0.6639]], "relaxed_in": "r²SCAN", "starting_structure": "a calculated one from the Alexandria database"}, "values": {"mean_charges_e": {"Ti": 1.27, "Mo": 0.16, "Si": -0.36}, "charges_of_unlike_sites_e": {"Si1": -0.41, "Si2": -0.31}, "mean_basin_volumes_Å3": {"Ti": 9.5, "Mo": 14.7, "Si": 14.5}}, "ground_state": {"method": "r²SCAN", "program": "our DFT code", "energy_above_hull_meV_per_atom": 99, "magnetic_order": "none"}, "run_times": {"this_property": ["Our DFT code, r²SCAN single point with Bader charges (6 atoms, 1,152 k-points): 60 s on 4 vCPUs (Intel Xeon)."]}}